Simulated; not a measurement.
{"formula": "Fe4Ni3", "space_group": "P6/mmm", "property": "electric field gradients and quadrupole couplings", "method": {"name": "r²SCAN", "program": "dft", "known_error": "In our tests on 74 crystals, none a known magnet or with a U, 83 quadrupole couplings lay typically 10% from the measured ones, but small ones can be far off, and in four salts with nearly degenerate d orbitals Fe's Mössbauer splittings were mostly 1.6 to 3 times too large."}, "notes": ["The gradients are those of the magnetic state, whose order, uneven filling of the orbitals or slight distortion can give a site a gradient or an asymmetry that the structure's symmetry forbids.", "The remaining notes are on the crystal's structure and ground state.", "r²SCAN puts the magnetic metals Cr, Fe and Co too low in energy beside many of their compounds, so one that has been made can seem unstable, most of all where that element is among its competing phases.", "r²SCAN can give a metal moments that are too large, or that the real one lacks, and can choose the wrong order."], "caution": "Some of these results are doubtful; see the notes after them.", "structure": {"cell": {"a": 4.565, "c": 4.488}, "sites": [["Fe", "2c", "1/3", "2/3", 0], ["Fe", "2e", 0, 0, 0.2448], ["Ni", "3g", 0.5, 0, 0.5]], "relaxed_in": "r²SCAN", "starting_structure": "a calculated one from the Alexandria database"}, "values": {"sites": null}, "ground_state": {"method": "r²SCAN", "program": "dft", "energy_above_hull_meV_per_atom": 87, "magnetic_order": "ferromagnetic"}, "notes_on_the_results": {"notes": ["The gradients are for atoms at rest. Vzz is the tensor's principal value of largest size, in 10²¹ V/m², and η its asymmetry. C_Q is the size of eQVzz/h, for ⁶¹Ni, which has spin 3/2 and Q = +162 mb (Stone, IAEA, INDC(NDS)-0833, 2021). A site's number counts its element's sites in the structure's order. None is given as a value, since a gradient at Ni didn't settle.", "The gradient at Ni didn't settle, since its Vzz of about +0.09 changes by 0.06 on a coarser mesh of k-points.", "Vzz at other sites: Fe1 −0.11, Fe2 −3.68.", "At another element's site that isn't called unsure, a coarser mesh of k-points may change the gradient by up to a quarter, or by 0.04 × 10²¹ V/m² where it is small.", "The remaining notes are on the crystal's structure and ground state.", "Another structure of this formula, one from Alexandria in space group P-1, lies 58 meV per atom below the crystal."]}, "run_times": {"this_property": ["r²SCAN single point with electric field gradients, 2 runs (7 atoms, spin-polarised): 33 s (14×14×14 k-mesh) and 54 s (18×18×18 k-mesh) on 16 vCPUs (AMD EPYC)."]}}